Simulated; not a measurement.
{"formula": "Zr3Au2Al", "space_group": "P4/mmm", "property": "Bader charges", "method": {"name": "r²SCAN, with Bader's analysis of the density", "program": "our DFT code", "known_error": "In our tests on over 100 crystals, our DFT code's and VASP's mean charges of an element differed by 0.01 e in the median, and by about 0.3 e at most, in perchlorates, where our DFT code's match a calculation with all the electrons."}, "notes": ["Sites are numbered by element in the order of the structure's list, and are given only where an element's atoms differ by 0.05 e or more.", "A Bader charge is not an oxidation state: in a salt it's usually smaller, and in an alloy it also counts how the atoms share the space.", "Our own script averages the atoms' charges, and gives any maximum of the density on a bond between two like atoms of a non-metal or metalloid to those atoms.", "Electrons between the atoms, as in an electride, count as an atom's unless the density has a maximum there.", "The values leave out spin–orbit coupling."], "structure": {"cell": {"a": 3.064, "c": 12.354}, "sites": [["Zr", "1a", 0, 0, 0], ["Zr", "2g", 0, 0, 0.3351], ["Au", "2h", 0.5, 0.5, 0.1662], ["Al", "1d", 0.5, 0.5, 0.5]], "relaxed_in": "r²SCAN", "starting_structure": "a calculated one from the Alexandria database"}, "values": {"mean_charges_e": {"Zr": 1.15, "Au": -1.32, "Al": -0.82}, "charges_of_unlike_sites_e": {"Zr1": 1.35, "Zr2": 1.05}, "mean_basin_volumes_Å3": {"Zr": 16.0, "Au": 23.7, "Al": 20.8}}, "ground_state": {"method": "r²SCAN", "program": "our DFT code", "energy_above_hull_meV_per_atom": 61, "magnetic_order": "none"}, "run_times": {"this_property": ["Our DFT code, r²SCAN single point with Bader charges (6 atoms, 768 k-points): 15 s on 4 vCPUs (AMD EPYC)."]}}